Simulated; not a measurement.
{"formula": "DyVO4", "space_group": "I4_1/amd", "property": "band gap under pressure", "method": {"name": "r²SCAN, from cells of slightly less and more volume with the shape and atoms relaxed, at 0 K", "program": "our DFT code", "known_error": "In our tests of r²SCAN on nine mostly stiff crystals without moments, the gap's dE/d ln V was on average 1.0 eV from the measured one and its dE/dP 7 meV per GPa, though a soft crystal's error per GPa can be many times that; none of those tests used our PAW files with 4f in the core."}, "notes": ["With 4f held in the core, the band edges are those of the other electrons, and the real crystal may have a 4f level between them.", "The remaining notes are on the crystal's structure and ground state.", "Dy is calculated as trivalent, with its 4f electrons held in the core, so their moment and levels are left out. Its PAW file is pslibrary's, regenerated with an added f projector that was set by agreement with VASP.", "The gap in r²SCAN is usually too narrow, but the 4f levels that are left out, above all Pr's and Tb's, can really lie inside a wide gap, and make the real one narrower still."], "caution": "The crystal's structure or ground state is in some doubt; see the notes after the results.", "values": {"gap_slope_with_pressure_meV_per_GPa": 7.4, "gap_slope_with_log_volume_eV": -1.07, "least_direct_gap_slope_with_log_volume_eV": -1.07, "hydrostatic_bulk_modulus_GPa": 143}, "measured": ["The measured bulk modulus is 140 GPa, from the elastic constants (assessed by Errandonea et al., arXiv:0905.1206, 2009).", "Crystals usually soften as they warm, so a modulus that is measured at room temperature tends to lie below the true one at 0 K.", "Measured: bulk modulus 118 GPa (powder, high-pressure X-ray diffraction in boron nitride)."], "structure": {"origin_choice": 2, "cell": {"a": 7.122, "c": 6.269}, "sites": [["Dy", "4a", 0, 0.75, 0.125], ["V", "4b", 0, 0.25, 0.375], ["O", "16h", 0, 0.066, 0.2008]], "relaxed_in": "r²SCAN", "starting_structure": "a measured one from the Crystallography Open Database"}, "ground_state": {"method": "r²SCAN", "program": "our DFT code", "energy_above_hull_meV_per_atom": 0, "band_gap_eV": 3.34, "magnetic_order_without_4f_moments": "none"}, "notes_on_the_results": {"notes": ["With 2% less and more volume (steps of 0.02 in ln V), and the shape and atoms relaxed, the pressure changes by +3.02 and −2.72 GPa, which is a bulk modulus of 143 GPa. Each 1% of volume changes a by 0.39% and c by 0.22%.", "The r²SCAN gap changes by +22 meV when squeezed and by −20 meV when stretched, so dE/d ln V is −1.07 eV and dE/dP is 7.4 meV per GPa.", "The gap stays direct, so the least direct gap has nearly the same slope.", "The remaining notes are on the crystal's structure and ground state.", "Learned potentials relaxed some other structures of this formula and put them higher, and DFT didn't calculate them, so one may still be lower."]}, "run_times": {"this_property": ["Our DFT code, r²SCAN relaxation in a fixed cell, 5 runs (12 atoms, 256 k-points): from 6 s (3 steps) to 9 s (1 step) on 16 vCPUs (AMD EPYC), summing to 40 s.", "Our DFT code, r²SCAN single point with band energies, 3 runs (12 atoms, 4×4×4 k-mesh, bands at 38 k-points): 8 s each on 4 vCPUs (AMD EPYC), summing to 24 s.", "Together these used 12 vCPU-minutes."]}}